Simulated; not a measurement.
{"formula": "C6H7BrN2O3Pb", "space_group": "P2_1/c", "property": "spin–orbit splittings at the band edges", "method": {"name": "r²SCAN with spin–orbit coupling", "program": "dft", "known_error": "In our tests on 11 semiconductors with no atom heavier than tellurium, r²SCAN's split-off energies were typically 5% under the measured ones (in Carrier and Wei, arXiv:cond-mat/0403409), while its gaps are usually too narrow, and its spin splittings have had only one test against measurement (Sakano et al., arXiv:1205.3005)."}, "notes": ["The bands, and so the gap, were made self-consistent with spin–orbit coupling, with no atom moved.", "The crystal has an inversion, which with time reversal keeps every level twofold, so no band's spins are split.", "Coordinates of k are in the reciprocal axes of the conventional cell.", "The remaining notes are on the crystal's structure and ground state.", "The gap in r²SCAN+rVV10 is typically 20 to 30% too narrow, by our tests."], "caution": "The crystal's structure or ground state is in some doubt; see the notes after the results.", "structure": {"cell": {"a": 7.499, "b": 6.69, "c": 18.807, "beta": 96.97}, "sites": [["Pb", "4e", 0.2022, 0.2328, 0.2174], ["C", "4e", 0.038, 0.0861, 0.8611], ["C", "4e", 0.132, 0.2306, 0.393], ["C", "4e", 0.1467, 0.1944, 0.4662], ["C", "4e", 0.2732, 0.5665, 0.877], ["C", "4e", 0.2844, 0.6065, 0.9505], ["C", "4e", 0.3624, 0.7054, 0.4829], ["O", "4e", 0.0187, 0.0704, 0.7929], ["O", "4e", 0.0185, 0.039, 0.0981], ["O", "4e", 0.2337, 0.5459, 0.1387], ["N", "4e", 0.1979, 0.1002, 0.3492], ["N", "4e", 0.2223, 0.0276, 0.4943], ["H", "4e", 0.0954, 0.1992, 1.0023], ["H", "4e", 0.237, -0.0262, 0.5867], ["H", "4e", 0.2574, 0.6191, 0.5047], ["H", "4e", 0.3263, 0.6711, 0.8406], ["H", "4e", 0.3149, 0.6554, 0.1542], ["H", "4e", 0.4208, 0.6147, 0.4436], ["H", "4e", 0.4647, 0.7384, 0.5279], ["Br", "4e", 0.491, 0.5616, 0.6885]], "relaxed_in": "r²SCAN+rVV10", "starting_structure": "a measured one from the Crystallography Open Database"}, "values": {"r²SCAN_gap_without_the_coupling_eV": 2.21, "r²SCAN_gap_with_the_coupling_eV": 2.17, "valence_top_at": "Γ", "conduction_bottom_at": "near k = (0.23, 0.04, 0.42)", "valence_spin_splitting_meV": 0, "valence_spin_splitting_coefficient_α_eV_Å": 0, "conduction_spin_splitting_meV": 0, "conduction_spin_splitting_coefficient_α_eV_Å": 0}, "ground_state": {"method": "r²SCAN+rVV10", "program": "dft", "energy_above_hull_meV_per_atom": 172, "magnetic_order": "none"}, "notes_on_the_results": {"notes": ["Without the coupling, neither edge is a threefold level that lies clear of the other bands, so no split-off energy is given.", "The remaining notes are on the crystal's structure and ground state.", "The crystal's relaxation moved far from the starting structure."]}, "run_times": {"this_property": ["r²SCAN single point, 2 runs (80 atoms): 10 s (12 k-points) and 24 s (50 k-points) on 16 vCPUs (AMD EPYC).", "r²SCAN single point with band energies, 2 runs (80 atoms, 12 k-points): 16 s (bands at 16 k-points) and 30 s (bands at 40 k-points) on 16 vCPUs (AMD EPYC).", "r²SCAN+SOC single point with band energies (80 atoms, 12 k-points, with a search for the band edges over many further k-points): 57 s on 16 vCPUs (AMD EPYC).", "Together these used 37 vCPU-minutes."]}}